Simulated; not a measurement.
{"formula": "InTaO3", "space_group": "C2/m", "property": "Bader charges", "method": {"name": "r²SCAN, with Bader's analysis of the density", "program": "our DFT code", "known_error": "In our tests on over 100 crystals, our DFT code's and VASP's mean charges of an element differed by 0.01 e in the median, and by about 0.3 e at most, in perchlorates, where our DFT code's match a calculation with all the electrons."}, "notes": ["Sites are numbered by element in the order of the structure's list, and are given only where an element's atoms differ by 0.05 e or more.", "A Bader charge is not an oxidation state: in a salt it's usually smaller, and in an alloy it also counts how the atoms share the space.", "Our own script averages the atoms' charges, and gives any maximum of the density on a bond between two like atoms of a non-metal or metalloid to those atoms.", "The values leave out spin–orbit coupling.", "The remaining notes are on the crystal's structure and ground state.", "The gap of an oxide of Zn, Cd, In or tetravalent Sn in r²SCAN is often half the real one."], "structure": {"cell": {"a": 9.546, "b": 8.369, "c": 8.651, "beta": 100.04}, "sites": [["In", "4g", 0, 0.2197, 0], ["In", "4i", 0.2615, 0, 0.7546], ["Ta", "4h", 0, 0.2975, 0.5], ["Ta", "4i", 0.233, 0, 0.3145], ["O", "4i", 0.1251, 0, 0.1138], ["O", "4i", 0.3794, 0, 0.5508], ["O", "8j", 0.1167, 0.1584, 0.4103], ["O", "8j", 0.1321, 0.3294, 0.7022]], "relaxed_in": "r²SCAN", "starting_structure": "a calculated one from the Open Quantum Materials Database"}, "values": {"mean_charges_e": {"In": 0.8, "Ta": 3.01, "O": -1.27}, "charges_of_unlike_sites_e": {"O1": -1.25, "O2": -1.36, "O3": -1.24, "O4": -1.26}, "mean_basin_volumes_Å3": {"In": 31.3, "Ta": 9.3, "O": 14.8}}, "ground_state": {"method": "r²SCAN", "program": "our DFT code", "energy_above_hull_meV_per_atom": 79, "magnetic_order": "none"}, "run_times": {"this_property": ["Our DFT code, r²SCAN single point with Bader charges (20 atoms, 128 k-points): 8 s on 16 vCPUs (AMD EPYC)."]}}